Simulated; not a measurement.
{"formula": "Ta5Si3", "space_group": "I4/mcm", "property": "relaxed structure and ground state", "method": {"name": "r²SCAN+rVV10", "program": "dft", "spin_orbit_shift_from": {"band gap": "r²SCAN+rVV10+SOC", "formation energy": "r²SCAN+rVV10+SOC"}, "in_general": "The crystal is relaxed with density functional theory in a plane-wave PAW code, using r²SCAN+rVV10, with spin. That is r²SCAN, a meta-GGA functional, with the nonlocal rVV10 term for dispersion forces. DFT starts from a learned potential's guess (PET-MAD or PET-OMat) where that lies near the starting structure, and from the starting structure too where the guess goes far. A few collinear magnetic orders are tried wherever a moment survives, and the relaxation keeps the starting symmetry unless such an order lowers it. All this is at 0 K, for perfectly ordered crystals, without zero-point energy, spin–orbit coupling or a Hubbard U."}, "structure": {"cell": {"a": 6.515, "c": 11.828}, "sites": [["Ta", "4c", 0, 0, 0], ["Ta", "16l", 0.165, 0.665, 0.15], ["Si", "4a", 0, 0, 0.25], ["Si", "8h", 0.3703, 0.8703, 0]], "relaxed_in": "r²SCAN+rVV10", "starting_structure": "a measured one from the Crystallography Open Database", "before_relaxation": {"space_group": "I4/mcm", "cell": {"a": 6.517, "c": 11.873}, "sites": [["Ta", "4c", 0, 0, 0], ["Ta", "16l", 0.166, 0.666, 0.15], ["Si", "4a", 0, 0, 0.25], ["Si", "8h", 0.375, 0.875, 0]]}}, "values": {"volume_Å3_per_atom": 15.69, "density_g_per_cm3": 13.08, "formation_energy_eV_per_atom": -0.682, "cohesive_energy_eV_per_atom": 7.7, "band_gap_eV": 0.0, "formation_energy_with_spin_orbit_eV_per_atom": -0.691, "band_gap_with_spin_orbit_eV": 0.0, "magnetic_order": "none"}, "measured": ["Measured at an unlisted temperature: a = 6.517 Å and c = 11.873 Å (Planseeberichte für Pulvermetallurgie 9, 54, 1961; COD 1528331). The relaxed volume is 0.4% smaller. In the measured cell, the relaxed fractional coordinates put every atom within 0.05 Å of its measured place. One Si atom's nearest Si in the measured crystal lies at 2.30 Å, and in the relaxed one those two lie 2.39 Å apart. Either the calculation or the measurement may be at fault, since published coordinates are often much less sure than the cell."], "notes_on_the_results": {"notes": ["Relaxed Ta₅Si₃: space group I4/mcm, 16 atoms in the primitive cell, 15.69 Å³ per atom, 13.08 g/cm³", "Neighbours: Ta1 has 6 Si (4 at 2.56 and 2 at 2.96 Å) and 8 Ta at 3.01 Å. Ta2 has 5 Si (1 at 2.59, 2 at 2.62 and 2 at 2.71 Å) and 10 Ta at 2.84 to 3.44 Å. Si1 has 10 Ta (8 at 2.71 and 2 at 2.96 Å). Si2 has 1 Si at 2.39 Å and 8 Ta (2 at 2.56, 2 at 2.59 and 4 at 2.62 Å).", "Formation energy: −0.682 eV per atom, from bcc Ta (space group Im-3m) and Si (space group Fd-3m).", "Cohesive energy: 7.70 eV per atom, from free atoms. The elements' own are Ta 8.34, Si 4.82. The calculated values leave out spin–orbit coupling, which lowers the cohesive energy of this crystal by 0.27 eV per atom, to 7.43. That estimate combines the change in its formation energy with those in the elements' own cohesive energies.", "Magnetism: no moments. No lower state came from starting with parallel spins.", "Band gap (r²SCAN+rVV10): none, so it is a metal. The density of states at the Fermi level, averaged over about 0.1 eV, is 0.33 per eV per atom.", "In r²SCAN+rVV10 it is a metal with spin–orbit coupling and without it. The coupling raises the density of states at the Fermi level by 0.02 per eV per atom, to 0.35.", "In r²SCAN+rVV10 the coupling lowers the formation energy by 0.009 eV per atom, to −0.691."]}, "run_times": {"this_calculation": ["r²SCAN+rVV10 single point, 2 runs (16 atoms): 9 s (147 k-points, light settings) and 18 s (36 k-points, spin-polarised) on 4 vCPUs (Intel Xeon).", "r²SCAN+rVV10 single point, 3 runs (16 atoms): from 5 s (147 k-points, spin-polarised, light settings) to 6 s (432 k-points) on 16 vCPUs (AMD EPYC), summing to 16 s.", "r²SCAN+rVV10 relaxation, 2 runs (16 atoms): 7 s (144 k-points, 6 steps) and 8 s (432 k-points, 3 steps) on 16 vCPUs (AMD EPYC).", "r²SCAN+rVV10 single point with band energies (16 atoms, 200 k-points, bands at 90 k-points): 8 s on 16 vCPUs (AMD EPYC).", "r²SCAN+rVV10 single point with density of states (16 atoms, 75 k-points, 600-point k-mesh for the density of states): 6 s on 16 vCPUs (AMD EPYC).", "r²SCAN+rVV10+SOC single point with density of states (16 atoms, 75 k-points, 600-point k-mesh for the density of states): 14 s on 16 vCPUs (AMD EPYC).", "Together these used 18 vCPU-minutes."]}}